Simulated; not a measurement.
{"formula": "Zn2Ge3O8", "space_group": "P4_332", "property": "lattice thermal conductivity", "of": {"temperature_K": 300}, "method": {"name": "the phonons' Boltzmann equation with three-phonon, four-phonon and isotope scattering, and wave-like tunnelling between branches, on forces from r²SCAN", "program": "The DFT code, phono3py 4.13 and FourPhonon 1.3, with our own scripts for the force constants", "known_error": "In our test of r²SCAN near 300 K on 44 crystals that are bonded in three dimensions, it lay typically 13% above single crystals' measured values and 50% above polycrystals', and one in ten was off by a factor of 2."}, "notes": ["The crystal is taken as perfectly ordered, and any mixing of its elements on one kind of site, as in a solid solution, would usually lower the conductivity, and greatly if their masses differ widely.", "The conductivity is a mean over directions, for the perfect lattice as it is at 0 K, whether or not that survives to this temperature.", "The force constants were fitted to the forces in 28 randomly displaced supercells, with Born charges found by perturbation theory with r²SCAN.", "The strongest bonds set the cubic forces' share, which says little of a loosely held atom.", "The carriers' medians are weighted by the heat that each mode carries, and that of the free path needn't be the product of the other two. These medians follow whichever modes still carry the heat, so more scattering can raise them.", "Branches are counted from the lowest at each wavevector.", "The phonons' mesh has 125 wavevectors, and a listed mode's share of the heat is that of all its equivalent wavevectors together. The modes nearest Γ also stand for the longer waves that the mesh misses, so their shares, and those of the lowest frequencies, depend on the mesh.", "Tunnelling between branches is in the conductivity, and is left out of the shares of the heat and of the medians.", "The grains' walls are taken to scatter every phonon.", "An element's sites are numbered in the order in which the structure lists them.", "Wavevectors q are in the reciprocal axes of the conventional cell.", "The remaining notes are on the crystal's structure and ground state.", "The gap in r²SCAN is typically 20 to 30% too narrow, by our tests."], "values": {"conductivity_W_per_m_K": 11, "isotopically_pure_conductivity_W_per_m_K": 11, "conductivity_in_100_nm_grains_W_per_m_K": 4.4, "frequency_below_which_heat_is_carried_in_100_nm_grains_cm-1": {"50%": 66, "90%": 155}, "percent_of_heat_by_the_lowest_three_branches_in_100_nm_grains": 71, "lattice_thermal_diffusivity_mm2_per_s": 3.9, "isochoric_heat_capacity_MJ_per_m3_K": 2.79, "heat_carriers": {"median_free_path_nm": 140, "median_speed_km_per_s": 3.6, "median_lifetime_ps": 39, "percent_of_heat_capacity_that_carries_half_the_heat": 0.3}, "frequency_below_which_heat_is_carried_cm-1": {"50%": 47, "90%": 91}, "percent_of_heat_by_frequency_cm-1": {"0 to 40": 31, "40 to 60": 33, "60 to 80": 20, "80 to 100": 7, "100 to 120": 3, "120 to 140": 1, "over 140": 5}, "percent_of_heat_by_branch": {"1": 31, "2": 34, "3": 23, "4": 3, "5": 1, "6": 1, "7 to 156": 8}, "modes_that_carry_the_most_heat": [{"branch": 2, "at": "q = (1/5, 0, 0)", "equivalent_wavevectors": 6, "frequency_cm-1": 32, "speed_km_per_s": 3.9, "lifetime_ps": 140, "percent_of_heat": 13.9}, {"branch": 1, "at": "q = (1/5, 0, 0)", "equivalent_wavevectors": 6, "frequency_cm-1": 32, "speed_km_per_s": 3.8, "lifetime_ps": 140, "percent_of_heat": 12.7}, {"branch": 3, "at": "q = (1/5, 0, 0)", "equivalent_wavevectors": 6, "frequency_cm-1": 49, "speed_km_per_s": 5.9, "lifetime_ps": 48, "percent_of_heat": 10.7}, {"branch": 2, "at": "q = (1/5, 1/5, 0)", "equivalent_wavevectors": 12, "frequency_cm-1": 45, "speed_km_per_s": 3.7, "lifetime_ps": 65, "percent_of_heat": 9.5}, {"branch": 3, "at": "q = (1/5, 1/5, 0)", "equivalent_wavevectors": 12, "frequency_cm-1": 75, "speed_km_per_s": 5.7, "lifetime_ps": 25, "percent_of_heat": 8.7}, {"branch": 1, "at": "q = (2/5, 1/5, 0)", "equivalent_wavevectors": 24, "frequency_cm-1": 54, "speed_km_per_s": 3.6, "lifetime_ps": 25, "percent_of_heat": 5.4}, {"branch": 1, "at": "q = (1/5, 1/5, 0)", "equivalent_wavevectors": 12, "frequency_cm-1": 29, "speed_km_per_s": 2.6, "lifetime_ps": 60, "percent_of_heat": 4.4}, {"branch": 2, "at": "q = (2/5, 1/5, 0)", "equivalent_wavevectors": 24, "frequency_cm-1": 67, "speed_km_per_s": 2.6, "lifetime_ps": 28, "percent_of_heat": 3.2}], "heat_capacity_weighted_anharmonic_linewidth_percent_of_frequency": 1.4, "cubic_forces_at_classical_thermal_displacements_percent_of_harmonic": 13, "four_phonon_percent_of_heat_carrying_phonons_scattering": 4, "tunnelling_percent_of_conductivity": 5}, "structure": {"cell": {"a": 8.217}, "sites": [["Zn", "8c", 0.0026, 0.0026, 0.0026], ["Ge", "12d", 0.125, 0.3714, 0.8786], ["O", "8c", 0.3877, 0.3877, 0.3877], ["O", "24e", 0.0986, 0.1394, 0.3959]], "relaxed_in": "r²SCAN", "starting_structure": "a calculated one from the Materials Project"}, "ground_state": {"method": "r²SCAN", "program": "dft", "energy_above_hull_meV_per_atom": 5, "magnetic_order": "none"}, "notes_on_the_results": {"notes": ["The conductivity would be 4% higher without four-phonon scattering, and unchanged in the relaxation-time approximation.", "Our own correction for the longest sound waves, which phono3py's mesh samples poorly, gives 24% of the conductivity.", "Tunnelling isn't calculated again for the mean values without four-phonon scattering, with one isotope of each element and in grains, but is held at 0.51 W/(m K).", "By the fitted force constants, the lowest optical mode at Γ is 112 cm⁻¹, with 55% of its kinetic energy on Zn, 33% on Ge and 12% on O; and the lowest mode of the waves that double the cell, at M, is 68 cm⁻¹, with 46% of its kinetic energy on Ge, 28% on Zn and 26% on O (20% on O2).", "A separate calculation of its harmonic spectrum, by frozen waves, found no imaginary mode at its own wavevectors."]}, "run_times": {"this_property": ["Drawing of randomly displaced supercells: 3 s on 4 vCPUs (AMD EPYC).", "r²SCAN single point, 32 runs: from 25 s (156 atoms, 4 k-points) to 83 s (260 atoms, 4 k-points) on 16 vCPUs (AMD EPYC), summing to 22 min.", "r²SCAN DFPT permittivity and Born charges with their ground state (52 atoms, 3×3×3 k-mesh, further k-points of its own for the field's response): 36 s on 16 vCPUs (AMD EPYC).", "phono3py and FourPhonon, phonon Boltzmann transport with three-phonon scattering and randomly sampled four-phonon processes, after a fit of force constants to given forces (52 atoms, 125 three-phonon q-points): 4.0 min on 16 vCPUs (AMD EPYC).", "Together these used 7.0 vCPU-hours."]}}